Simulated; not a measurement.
{"formula": "ZnZr(SO4)3", "space_group": "R3c", "property": "orbital make-up of the electronic states", "method": {"name": "r²SCAN, with Löwdin's projections of the states", "program": "our DFT code", "known_error": "In our tests on 61 crystals, our DFT code and VASP agreed within 0.05 eV on a centre and 1 point on a share nine times in ten, but another choice of orbitals often changes a share by 10 to 60% of itself, and typically moves a centre by 0.1 eV, or by 0.3 for an early metal's d and 0.7 for a metal's p."}, "notes": ["Our DFT code projects the states on free atoms' orbitals, made orthogonal by Löwdin's method, and our own script averages over energy, so counts and shares are approximate.", "A shell's centre is the mean energy of the middle 80% of its filled states, over all its element's atoms, and its marks are the means around their 10% and 90% points. Its count includes its share of the bonds, so a formally empty shell has one too.", "What a shell has below the lowest energy that is counted, as in the 2s bands of N, O and F, is left out, so its count can be short.", "In our tests against measurement (in arXiv:1505.05245 and arXiv:2007.11150), r²SCAN put the d states of Zn and Cd 1.6 to 3.2 eV too high.", "Energies are from the valence-band top, and states are counted down to −12 eV, or −17 for Zn 3d. A shell may have gaps between its marks, so its centre is a mean and needn't be a level. Weight in a distant band can pull a mark far out, and the centre too.", "The shares of the highest filled and the lowest empty state are means over any states that are degenerate with them. Those within 0.3 eV can differ, since a flatter band nearby can outweigh that state.", "The rest of the states lies in shells that aren't named, such as most elements' outer s, or in no orbital, as between the atoms. Most metals' empty p shells aren't projected on, so their neighbours' counts and shares take in part of that weight.", "The remaining notes are on the crystal's structure and ground state.", "The gap in r²SCAN is typically 20 to 30% too narrow, by our tests."], "values": {"filled_shells": {"Zn 3d": {"electrons_per_atom": 10.0, "centre_eV": -3.37, "lower_mark_eV": -5.0, "upper_mark_eV": -1.6}, "Zr 4d": {"electrons_per_atom": 1.8, "centre_eV": -4.62, "lower_mark_eV": -9.4, "upper_mark_eV": -1.1}, "S 3p": {"electrons_per_atom": 1.2, "centre_eV": -6.29, "lower_mark_eV": -7.5, "upper_mark_eV": -2.9}, "O 2p": {"electrons_per_atom": 4.9, "centre_eV": -3.04, "lower_mark_eV": -7.3, "upper_mark_eV": -0.4}}, "shares_within_0.3_eV_of_the_valence_band_top_percent": {"O 2p": 95, "Zn 3d": 4, "the rest": 1}, "shares_within_0.3_eV_of_the_conduction_band_bottom_percent": {"Zr 4d": 78, "O 2p": 14, "S 3p": 4, "the rest": 5}, "shares_of_the_highest_filled_state_percent": {"O 2p": 90, "Zn 3d": 9, "the rest": 1}, "shares_of_the_lowest_empty_state_percent": {"Zr 4d": 77, "O 2p": 12, "S 3p": 4, "the rest": 7}}, "structure": {"cell": {"a": 8.74, "c": 22.583}, "sites": [["Zn", "6a", 0, 0, 0.0005], ["Zr", "6a", 0, 0, 0.2105], ["S", "18b", 0.0121, 0.2945, 0.1021], ["O", "18b", 0.0285, 0.2083, 0.7615], ["O", "18b", 0.0384, 0.2132, 0.0501], ["O", "18b", 0.1534, 0.4644, 0.8222], ["O", "18b", 0.1598, 0.4693, 0.112]], "relaxed_in": "r²SCAN", "starting_structure": "a calculated one from the Materials Project"}, "ground_state": {"method": "r²SCAN", "program": "our DFT code", "energy_above_hull_meV_per_atom": 0, "magnetic_order": "none"}, "run_times": {"this_property": ["Our DFT code, r²SCAN single point with density of states (34 atoms, 4×4×4 k-mesh, 8×8×8 k-mesh for the density of states): 74 s on 16 vCPUs (AMD EPYC)."]}}